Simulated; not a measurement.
{"formula": "Sr2CoO4", "space_group": "I4/mmm", "property": "electric field gradients and quadrupole couplings", "method": {"name": "r²SCAN+U (U = 2.3 eV on Co)", "program": "dft", "known_error": "In our tests on 74 crystals, none a known magnet or with a U, 83 quadrupole couplings lay typically 10% from the measured ones, but small ones can be far off, and in four salts with nearly degenerate d orbitals Fe's Mössbauer splittings were mostly 1.6 to 3 times too large."}, "notes": ["The gradients are for atoms at rest. Vzz is the tensor's principal value of largest size. A coupling is the size of eQVzz/h, for the isotope's tabulated quadrupole moment Q (Stone, IAEA, INDC(NDS)-0833, 2021). A site's number counts its element's sites in the structure's order.", "The gradients are those of the magnetic state, whose order, uneven filling of the orbitals or slight distortion can give a site a gradient or an asymmetry that the structure's symmetry forbids. Where it makes a site's atoms differ, the largest is given. An NQR line leaves out the hyperfine field of that order, which would split it.", "The remaining notes are on the crystal's structure and ground state.", "A real form can lie above another if it is made at high pressure or temperature. DFT can also misrank two forms, as r²SCAN puts rutile above anatase, and hcp Co above bcc.", "r²SCAN+U can choose the wrong magnetic order, or give one to a crystal that really has none."], "caution": "Some of these results are doubtful; see the notes after them.", "values": {"sites": {"Sr": {"Vzz_1e21_V_per_m2": -2.7, "asymmetry": 0.0, "isotope": "87Sr", "quadrupole_coupling_size_MHz": 19.9, "highest_NQR_line_MHz": 3.32}, "Co": {"Vzz_1e21_V_per_m2": 14.8, "asymmetry": 0.0, "Vzz_axis": "along c (towards a neighbouring O)", "isotope": "59Co", "quadrupole_coupling_size_MHz": 150, "highest_NQR_line_MHz": 32.2}, "O1": {"Vzz_1e21_V_per_m2": 13.9, "asymmetry": 0.18, "isotope": "17O", "quadrupole_coupling_size_MHz": 8.6, "highest_NQR_line_MHz": 2.56}, "O2": {"Vzz_1e21_V_per_m2": 7.65, "asymmetry": 0.0, "isotope": "17O", "quadrupole_coupling_size_MHz": 4.74, "highest_NQR_line_MHz": 1.42}}}, "structure": {"cell": {"a": 3.884, "c": 12.195}, "sites": [["Sr", "4e", 0, 0, 0.3605], ["Co", "2a", 0, 0, 0], ["O", "4c", 0, 0.5, 0], ["O", "4e", 0, 0, 0.1549]], "relaxed_in": "r²SCAN+U (U = 2.3 eV on Co)", "starting_structure": "a calculated one from the Materials Project"}, "ground_state": {"method": "r²SCAN+U", "program": "dft", "energy_above_hull_meV_per_atom": 11, "magnetic_order": "ferromagnetic", "kind_of_order_is_decided_in_this_method": false}, "notes_on_the_results": {"notes": ["By Löwdin's projections, Co's d orbitals hold 6.90 electrons, and dxy + dx²−y² − (dxz + dyz)/2 − dz² is +0.60, with z along the axis of Vzz. These counts move charge from anions to cations, so they compare only between sites with like neighbours, and to about 0.03 electron. A positive imbalance makes Vzz more positive, but uneven p orbitals, which aren't counted, often outweigh it.", "At Sr, O1 and O2, a coarser mesh of k-points may change the gradient by up to a quarter, or by 0.04 × 10²¹ V/m² where it is small.", "The remaining notes are on the crystal's structure and ground state.", "One compound that might be among its lowest competing phases, Sr₅Co₄O₁₂ (from the Materials Project, space group P-3c1, with 126 atoms in its primitive cell), went uncalculated, so the energy above the hull may be too low.", "Another structure of this formula, one from the Materials Project in space group C2/m, lies 11 meV per atom below the crystal.", "The magnetic order is undecided, since the lowest states are too close to rank with confidence.", "The Co ions lie on a symmetry axis and, by a rough count from the net moment, may have their d level partly filled, and no run started from a Jahn–Teller distortion that alternates from ion to ion. So r²SCAN+U could have missed a gap that needs such a distortion, or an order of the orbitals or charges.", "The electrons with a U may settle in several states, and this is the lowest that a search found in this cell.", "The crystal comes out as a metal with its U, which suits insulators: a U favours moments, and an order of charges or orbitals that would open a gap can be missed."]}, "run_times": {"this_property": ["r²SCAN+U single point with electric field gradients, 2 runs (7 atoms, spin-polarised): 19 s (2,048 k-points) and 22 s (4,608 k-points) on 16 vCPUs (AMD EPYC).", "r²SCAN+U single point (7 atoms, 1,600 k-points, spin-polarised): 16 s on 16 vCPUs (AMD EPYC).", "Together these used 15 vCPU-minutes."]}}